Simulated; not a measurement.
{"film": "amorphous SiOCN with 11% H", "guest": "Co", "charge": "+1", "method": "Plane-wave PAW DFT in our DFT code, at Γ, in fixed periodic cells with one added atom of the guest. Many starts were proposed by a learned potential, and r²SCAN found every structure here, with a cutoff of 330 eV, coarse grids and a held total spin. Energies are single points at those structures, with a free spin and the program's search for lower electronic states, in r²SCAN, r²SCAN+rVV10 and PBEsol at 570 eV, and in HSE06 and DD-PBE0 at 510 eV. (The cutoffs are smooth, and the program's warnings quote their upper ends, 10% higher.) Another method may prefer another site, spin or path than r²SCAN's. DD-PBE0 is PBE0 with 1/ε∞ of exact exchange, here 0.36. A full shell with a wide gap was tested for a magnetic state only in r²SCAN. There is no spin–orbit coupling, and no thermal or zero-point term. A cell's highest filled and lowest empty Kohn–Sham levels are given where they lie at the guest, shifted for its images, which can put them outside the gap.", "cells": "The film is modelled by 5 periodic cells, with no surface, which were chosen from 12 for a low energy and a wide gap. Each was built from chosen groups, with no dangling bond, by Wooten, Winer and Weaire's bond switching on our own rough springs, at a chosen 2.25 g/cm³, so its chemistry is assumed, and a deposited film has more defects. The learned potential PET-MAD-S 1.6 then relaxed each, with or without a brief anneal, and kept whichever of 40 or more local disturbances lowered it, and r²SCAN+rVV10 relaxed it to zero stress. This record uses 3 of them.", "check_against_measurements": "This film and charge haven't been checked. In the method's main check, which it missed, singly charged ions' barriers in SiO₂ and As₂Se₃ were about a quarter too low. Six looser comparisons were from 56% too low to 31% too high, and four disputed or doubtful measurements were missed by factors of 2 to 9.", "known_errors": "Cells' barriers scatter by a median 21% of their mean. A missed chain leaves a barrier too high, and a missed site too low. Searched twice as hard from another seed, 11 barriers under 2.8 eV moved by a mean of 7% (37% at worst). Higher ones are usually too high: 11 moved by a mean of 12% (39% at worst), mostly downwards. The RPA, at r²SCAN's structures, differed from 113 full shells' barriers by a mean of 4%, and VASP's r²SCAN from 14 barriers by 1%. In cells four times as large, 9 barriers at charge +1 moved by a mean of 1.4%, and 3 other saddles weren't found again. Real films have rarer and deeper traps, and other defects, than a few small cells do.", "film_alone": {"atoms_in_a_cell": {"Si": 40, "O": 40, "N": 18, "C": 10, "H": 14}, "density_g_per_cm3": 2.35, "r²SCAN_permittivity_at_Γ_as_a_median_of_three_cells": {"static": 4.79, "optical": 2.75}, "gap_at_Γ_eV": {"r²SCAN": 4.75, "r²SCAN+rVV10": 4.66, "PBEsol": 4.15, "HSE06": 5.63, "DD-PBE0": 7.36}}, "definitions": "A cell's barrier is the highest top on the lowest chain of hops found that takes the guest from its lowest site to a site at least 10 Å away, and counts from the lowest site. The search, in r²SCAN, pulled the guest from the low sites in many directions, ran elastic bands between some of them, converged the saddles that mattered, and relaxed to both sides of each. The other methods were run only at the first site and r²SCAN's one or two highest tops, so they can miss their own highest. It's that atom's own barrier, with no field and no other defect. The charge is the whole cell's, and the barrier has no correction for its images. The film's strain energy is that of its atoms as they stand, with the guest taken away, over the untouched film. Its lasting change compares the last site with the first, each emptied and relaxed. Two of the film's atoms count as bonded up to 0.33 Å over their covalent radii's sum, unless both are Si, Ge, B or P and they share two or more N, O or C neighbours. A bond is listed as broken or made only if their distance also changes by over 0.5 Å, and a metal's contacts with metals, Si or Ge aren't listed.", "this_charge's_mean_energy_over_the_stablest_at_mid-gap_eV": {"r²SCAN": 0.68, "HSE06": 0.21}, "mean_barrier_eV": {"r²SCAN": 1.17, "r²SCAN+rVV10": 1.18, "PBEsol": 1.31, "HSE06": 0.98, "DD-PBE0": 0.95}, "methods_spread_percent_of_r²SCAN's": 31, "methods_agree_on_the_cells'_order": true, "rates": {"about": "log₁₀ of the rate a second of such a move, from each method's mean barrier, with an assumed prefactor of 10¹³ a second, no field, and the film and the charge unchanged. An error of 0.2 eV is 1.5 powers of ten at 400 °C.", "100 °C": {"r²SCAN": -2.8, "r²SCAN+rVV10": -2.9, "PBEsol": -4.7, "HSE06": -0.2, "DD-PBE0": 0.2, "r²SCAN's_slowest_and_fastest_cells": [-6.2, 2.4]}, "400 °C": {"r²SCAN": 4.2, "r²SCAN+rVV10": 4.2, "PBEsol": 3.2, "HSE06": 5.7, "DD-PBE0": 5.9, "r²SCAN's_slowest_and_fastest_cells": [2.4, 7.1]}}, "by_cell": {"cell 1": {"search": "334 pulls and 15 bands met 69 sites and 16 converged saddles, in 7,323 force calls, of which the last 3,872 gained little or nothing.", "barrier_eV": {"r²SCAN": 0.78, "r²SCAN+rVV10": 0.81, "PBEsol": 0.84, "HSE06": 0.74, "DD-PBE0": 0.77}, "r²SCAN": {"lowest_site": {"film's_bonds_changed": "none", "neighbours_Å": "O 2.08, O 2.17, O 2.21, O 2.31", "guest's_Bader_charge_e": 0.82, "cell's_moment_μB": 2.0, "guest's_Hirshfeld_moment_μB": 1.92, "highest_filled_level": {"over_the_film's_valence_edge_eV": 1.87, "share_on_the_guest": 0.93}, "film's_strain_energy_eV": 0.46, "atoms_within_3.6_Å_of_the_guest_xyz": "O 1.59 1.13 -0.71; O -1.35 -0.22 1.69; O 0.71 -2.08 -0.17; O -1.98 -1.01 -0.63; O -0.76 2.15 -1.34; Si 0.78 2.09 -1.82; Si -2.73 -0.72 0.81; Si 2.37 -2.00 0.02; Si -0.63 -0.62 3.19; Si -0.38 -3.29 0.16; N 2.73 -1.33 1.55; O -1.71 2.87 0.88; Si -2.05 -2.10 -1.90; O 0.44 -1.84 2.96; O -0.79 -1.84 -2.89; O -1.23 -2.99 1.49"}, "highest_top": {"distance_from_the_lowest_site_Å": 9.4, "film's_bonds_changed_since_then": "none", "neighbours_Å": "O 2.07, O 2.16, C 2.29", "guest's_Bader_charge_e": 0.82, "cell's_moment_μB": 2.0, "guest's_Hirshfeld_moment_μB": 1.9, "highest_filled_level": {"over_the_film's_valence_edge_eV": 1.21, "share_on_the_guest": 0.89}, "lowest_empty_level": {"over_the_film's_valence_edge_eV": 3.3, "share_on_the_guest": 0.42}, "film's_strain_energy_eV": 0.5, "atoms_within_3.6_Å_of_the_guest_xyz": "O -0.97 0.97 -1.55; O 0.71 2.04 0.03; H -1.75 -1.16 0.91; C -2.15 -0.14 0.79; N 0.86 -0.67 -2.34; O -0.97 -2.34 -0.92; Si -2.45 0.39 -1.06; H 0.77 0.86 2.63; Si -1.58 1.18 2.13; O 2.91 0.49 0.33; Si -0.09 0.69 -2.90; Si 2.36 1.99 0.02; Si 0.11 -2.22 -2.15; N -0.11 1.15 3.04; Si -0.37 3.35 0.22; H -3.16 -0.24 1.22; C -1.75 2.81 1.33; O -2.74 -0.79 -2.18"}, "hops": [{"top_eV": 0.6, "neighbours_at_the_top_Å": "O 2.03, O 2.19, O 2.27, O 2.42, O 2.42", "next_site_eV": 0.38, "neighbours_there_Å": "O 1.94, O 2.01, O 2.11", "guest_moves_Å": 4.2, "film's_largest_move_Å": 0.1, "lesser_sites_passed": 3}, {"top_eV": 0.75, "neighbours_at_the_top_Å": "O 2.04, O 2.13", "next_site_eV": 0.39, "neighbours_there_Å": "O 2.01, O 2.08, O 2.21, O 2.40", "guest_moves_Å": 2.0, "film's_largest_move_Å": 0.1}, {"top_eV": 0.72, "neighbours_at_the_top_Å": "O 2.03, O 2.19, O 2.45", "next_site_eV": 0.31, "neighbours_there_Å": "O 2.06, O 2.07, O 2.11", "guest_moves_Å": 2.6, "film's_largest_move_Å": 0.1}, {"top_eV": 0.54, "top_is": "a site with next to no barrier beside it", "neighbours_at_the_top_Å": "O 2.13, O 2.18, O 2.18, O 2.24, Si 2.41, O 2.44", "next_site_eV": 0.32, "neighbours_there_Å": "O 2.07, O 2.07, O 2.10", "guest_moves_Å": 0.0, "film's_largest_move_Å": 0.7, "lesser_sites_passed": 1}, {"top_eV": 0.43, "neighbours_at_the_top_Å": "O 2.06, O 2.10, O 2.23", "next_site_eV": 0.17, "neighbours_there_Å": "O 2.07, N 2.08, O 2.21, O 2.47", "guest_moves_Å": 1.5, "film's_largest_move_Å": 0.6}, {"top_eV": 0.78, "neighbours_at_the_top_Å": "O 2.07, O 2.16, C 2.29", "next_site_eV": 0.32, "neighbours_there_Å": "O 1.91, N 1.94", "guest_moves_Å": 3.6, "film's_largest_move_Å": 1.4, "lesser_sites_passed": 4}], "film's_bonds_changed_at_the_end": "none", "lasting_change_in_the_film_eV": 0.0}}, "cell 2": {"search": "210 pulls and 22 bands met 62 sites and 11 converged saddles, in 5,765 force calls, of which the last 3,854 gained little or nothing.", "barrier_eV": {"r²SCAN": 1.31, "r²SCAN+rVV10": 1.28, "PBEsol": 1.43, "HSE06": 1.05, "DD-PBE0": 0.98}, "r²SCAN": {"lowest_site": {"film's_bonds_changed": {"broken": {"Si–C": 1}}, "neighbours_Å": "C 2.01, N 2.11, C 2.14, O 2.15, Si 2.25, Si 2.54", "guest's_Bader_charge_e": 0.55, "cell's_moment_μB": 2.0, "guest's_Hirshfeld_moment_μB": 1.73, "highest_filled_level": {"over_the_film's_valence_edge_eV": -0.24, "share_on_the_guest": 0.66}, "lowest_empty_level": {"over_the_film's_valence_edge_eV": 1.79, "share_on_the_guest": 0.67}, "film's_strain_energy_eV": 1.66, "atoms_within_3.6_Å_of_the_guest_xyz": "C -1.26 -1.57 -0.03; N -1.12 0.61 -1.68; C 0.01 2.01 0.75; O 1.33 -1.51 -0.76; Si -0.53 0.76 2.05; Si -0.82 2.21 -0.96; Si 1.92 1.63 0.34; Si -2.34 -0.51 -1.04; Si 0.22 -2.61 -0.29; C 2.29 1.05 -1.48; N 2.72 0.47 1.42; Si 2.59 -0.78 -1.52; O 0.68 0.55 3.12; N -3.42 0.34 0.06; Si -2.15 -2.39 1.32; Si 2.06 -0.27 2.87; O 0.73 -3.36 1.06"}, "highest_top": {"distance_from_the_lowest_site_Å": 1.8, "film's_bonds_changed_since_then": {"made": {"Si–C": 1}}, "neighbours_Å": "N 1.93, O 2.07, C 2.13, O 2.43, Si 2.54", "guest's_Bader_charge_e": 0.69, "cell's_moment_μB": 2.0, "guest's_Hirshfeld_moment_μB": 1.8, "highest_filled_level": {"over_the_film's_valence_edge_eV": 0.45, "share_on_the_guest": 0.85}, "lowest_empty_level": {"over_the_film's_valence_edge_eV": 2.67, "share_on_the_guest": 0.74}, "film's_strain_energy_eV": 0.73, "atoms_within_3.6_Å_of_the_guest_xyz": "N -1.76 0.79 -0.07; O 1.02 -1.46 1.05; C 1.79 1.12 0.27; Si 2.30 -0.71 0.29; O -0.21 1.29 -2.05; Si 0.82 2.15 -1.07; Si -1.69 0.61 -1.86; Si -1.36 2.32 0.75; Si -0.26 -2.28 1.63; C -1.66 -1.07 2.08; O 2.32 -1.40 -1.16; Si 1.28 1.67 2.07; Si -2.83 -0.30 0.80; O -1.59 -0.90 -2.43; C -0.62 2.04 2.43; C -0.08 3.45 -0.04; O 0.14 -2.73 -2.15; O -0.65 -3.40 0.54"}, "hops": [{"top_eV": 1.31, "neighbours_at_the_top_Å": "N 1.93, O 2.07, C 2.13, O 2.43, Si 2.54", "next_site_eV": 1.02, "neighbours_there_Å": "N 2.15, C 2.22, O 2.26, O 2.28, O 2.29, Si 2.31, Si 2.39, O 2.41, Si 2.49", "guest_moves_Å": 2.5, "film's_largest_move_Å": 0.6}, {"top_eV": 1.27, "neighbours_at_the_top_Å": "O 2.05, O 2.09, O 2.22, C 2.25, Si 2.34, Si 2.40, Si 2.40, N 2.54", "next_site_eV": 0.34, "neighbours_there_Å": "N 2.13, O 2.17, O 2.24", "guest_moves_Å": 3.5, "film's_largest_move_Å": 0.3, "lesser_sites_passed": 2}, {"top_eV": 1.23, "neighbours_at_the_top_Å": "O 2.08, O 2.13, O 2.34, N 2.57", "next_site_eV": 0.76, "neighbours_there_Å": "O 1.92, O 1.93, O 2.36", "guest_moves_Å": 4.5, "film's_largest_move_Å": 0.3}, {"top_eV": 0.92, "neighbours_at_the_top_Å": "O 2.04, O 2.10, O 2.44", "next_site_eV": 0.7, "neighbours_there_Å": "O 2.05, O 2.12, O 2.14, O 2.43", "guest_moves_Å": 1.9, "film's_largest_move_Å": 0.1}, {"top_eV": 1.19, "neighbours_at_the_top_Å": "O 2.10, O 2.23, O 2.44", "next_site_eV": 0.68, "neighbours_there_Å": "O 2.08, O 2.15, O 2.17, O 2.30", "guest_moves_Å": 3.7, "film's_largest_move_Å": 0.2, "lesser_sites_passed": 2}], "film's_bonds_changed_at_the_end": {"made": {"Si–C": 1}}, "lasting_change_in_the_film_eV": 0.0}}, "cell 3": {"search": "268 pulls and 13 bands met 83 sites and 26 converged saddles, in 8,035 force calls, of which the last 3,746 gained little or nothing.", "barrier_eV": {"r²SCAN": 1.42, "r²SCAN+rVV10": 1.46, "PBEsol": 1.66, "HSE06": 1.16, "DD-PBE0": 1.09}, "r²SCAN": {"lowest_site": {"film's_bonds_changed": "none", "neighbours_Å": "N 2.00, N 2.01, O 2.06, Si 2.40", "guest's_Bader_charge_e": 0.75, "cell's_moment_μB": 2.0, "guest's_Hirshfeld_moment_μB": 1.92, "highest_filled_level": {"over_the_film's_valence_edge_eV": 0.5, "share_on_the_guest": 0.67}, "lowest_empty_level": {"over_the_film's_valence_edge_eV": 2.6, "share_on_the_guest": 0.81}, "film's_strain_energy_eV": 0.67, "atoms_within_3.6_Å_of_the_guest_xyz": "N -0.66 0.98 1.61; N 0.48 0.19 -1.94; O 0.54 -1.99 0.08; Si -1.00 1.35 -1.71; H 1.30 0.80 -1.92; H -2.03 -1.89 -1.04; Si -0.85 -0.27 2.86; Si -2.18 1.76 1.11; Si 2.17 -2.01 0.59; Si 0.49 2.35 1.89; N 2.91 -0.49 0.84; C -1.64 2.60 -0.42; N -2.39 0.32 -1.97; O 1.87 1.60 1.94; O 0.12 -1.55 2.72; H 3.25 -0.06 -0.01; Si -0.36 -3.38 -0.26; Si 0.62 -1.01 -3.24; O 1.24 2.96 -1.43; N -3.44 0.63 0.71"}, "highest_top": {"distance_from_the_lowest_site_Å": 9.3, "film's_bonds_changed_since_then": "none", "neighbours_Å": "O 1.96, O 1.97", "guest's_Bader_charge_e": 0.8, "cell's_moment_μB": 2.0, "guest's_Hirshfeld_moment_μB": 1.94, "highest_filled_level": {"over_the_film's_valence_edge_eV": 0.7, "share_on_the_guest": 0.92}, "lowest_empty_level": {"over_the_film's_valence_edge_eV": 2.65, "share_on_the_guest": 0.53}, "film's_strain_energy_eV": 0.42, "atoms_within_3.6_Å_of_the_guest_xyz": "O 1.70 -0.62 0.76; O 0.27 1.08 -1.62; Si 2.07 -1.73 -0.48; Si 1.03 -0.02 -2.60; N 0.69 -2.76 -0.84; O -0.10 -1.13 -2.81; H -2.52 1.12 -1.31; Si 2.63 0.46 1.68; Si -0.74 2.24 -2.30; C 2.57 -0.88 -2.01; O -0.01 -1.06 3.22; O 2.76 1.84 0.83; O 1.77 0.76 3.01; N -2.33 1.68 -2.14"}, "hops": [{"top_eV": 1.3, "neighbours_at_the_top_Å": "O 2.08, C 2.08, Si 2.31, O 2.36, O 2.48", "next_site_eV": 1.11, "neighbours_there_Å": "O 2.13, O 2.17, C 2.21, O 2.31, Si 2.51", "guest_moves_Å": 3.9, "film's_largest_move_Å": 0.5, "lesser_sites_passed": 5}, {"top_eV": 1.39, "neighbours_at_the_top_Å": "O 2.07, C 2.21, O 2.28, Si 2.31, O 2.51", "next_site_eV": 0.34, "neighbours_there_Å": "N 2.11, O 2.15, O 2.19, O 2.20", "guest_moves_Å": 3.3, "film's_largest_move_Å": 0.6}, {"top_eV": 1.42, "neighbours_at_the_top_Å": "O 1.96, O 1.97", "next_site_eV": 0.01, "neighbours_there_Å": "C 1.96, O 2.08, Si 2.24, N 2.48", "guest_moves_Å": 6.4, "film's_largest_move_Å": 1.0, "lesser_sites_passed": 3}], "film's_bonds_changed_at_the_end": {"broken": {"Si–C": 1}}, "lasting_change_in_the_film_eV": 0.0}}}, "run_times": ["further relaxations at one charge, in r²SCAN at the searches' cutoff, in our DFT code, 3 runs (123 atoms): 179 to 186 s each on one H100.", "a stretch of the search for hops, in r²SCAN at the searches' cutoff, in our DFT code, 3 runs (123 atoms): 2,703 to 3,667 s each on one H100.", "bands that could complete a lower chain, in r²SCAN at the searches' cutoff, in our DFT code, 2 runs (123 atoms): 103 to 207 s each on one H100.", "single points in r²SCAN, with the search for lower states, in our DFT code, 8 runs (122 to 123 atoms): 147 to 2,213 s each on 8 vCPUs (AMD EPYC, Intel Xeon).", "single points in r²SCAN, then r²SCAN+rVV10, then PBEsol, with the search for lower states, in our DFT code, 9 runs (123 atoms): 241 to 591 s each on 8 vCPUs (AMD EPYC, Intel Xeon).", "single points in HSE06, then DD-PBE0, with the search for lower states, in our DFT code, 9 runs (123 atoms): 37 to 63 s each on one H100.", "relaxations of the film with the guest taken out, in r²SCAN at the searches' cutoff, in our DFT code, 3 runs (122 atoms): 387 to 618 s each on 4 vCPUs (Intel Xeon)."]}